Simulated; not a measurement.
{"formula": "MoFe2B4", "space_group": "Immm", "property": "surface energy and work function", "of": {"face": "(0 1 1)", "terminations": ["Mo, with Fe at 0.55 Å beneath it as cut", "Fe, with B at 0.51 Å beneath it as cut"]}, "method": {"name": "r²SCAN on a slab", "program": "dft", "known_error": "In our r²SCAN tests on four faces of Fe and Ni, work functions were 0.25 to 1.0 eV too low, and Fe's mean surface energy matched measurement; other magnets' are untested."}, "notes": ["The slab was started in the crystal's magnetic order, and no other was tried at the face.", "The surface stress is rough: in our test on one face of a metal, it went from 0.8 to 1.9 N/m with the mesh and the thickness.", "The moments are sizes, for each element's outermost atoms, however deep those lie. Each is within a sphere whose radius is about 0.4 of its atom's shortest bond, so a change in that bond at the face changes the value by that alone.", "The cut breaks 30.9 Fe–B (2.11 to 2.19 Å), 30.9 Mo–B (2.34 to 2.46 Å), 10.3 Fe–Fe (2.71 Å), 10.3 Mo–Fe (2.77 Å) and 5.2 Mo–Mo (3.10 Å) bonds per nm², for the two new faces together.", "The slab's two sides differ, so its energy and stress are their means, and any pair of numbers is in the order of the terminations.", "The slab is bare and stoichiometric. A learned potential (PET-OMat) chose its cut and starting positions, from which r²SCAN relaxed it, with its middle held. A reconstruction may have been missed, and no other thickness was tried.", "The remaining notes are on the crystal's structure and ground state.", "r²SCAN puts the magnetic metals Cr, Fe and Co too low in energy beside many of their compounds, so one that has been made can seem unstable, most of all where that element is among its competing phases.", "r²SCAN can give a metal moments that are too large, or that the real one lacks, and can choose the wrong order."], "caution": "The crystal's structure or ground state is in some doubt; see the notes after the results.", "structure": {"cell": {"a": 2.968, "b": 3.103, "c": 12.72}, "sites": [["Mo", "2a", 0, 0, 0], ["Fe", "4j", 0.5, 0, 0.1842], ["B", "4i", 0, 0, 0.4273], ["B", "4j", 0.5, 0, 0.3504]], "relaxed_in": "r²SCAN", "starting_structure": "a calculated one from the Materials Project", "slab": {"atoms": 28, "thickness_A": 12.1, "surface_cell": {"a": 2.97, "b": 6.71, "gamma": 77.2}}}, "values": {"mean_surface_energy_J_per_m2": 3.0, "work_function_eV": [4.11, 4.53], "mean_tensile_surface_stress_averaged_over_directions_N_per_m": -0.7, "outer_atoms_move_out_from_slab_middle_A": [{"Mo": -0.23}, {"Fe": -0.34}], "moment_within_spheres_of_topmost_atoms_μB": [{"Fe": 2.61}, {"Fe": 2.56}], "their_moment_within_spheres_in_the_crystal_μB": [{"Fe": 1.92}, {"Fe": 1.92}]}, "ground_state": {"method": "r²SCAN", "program": "dft", "energy_above_hull_meV_per_atom": 30, "magnetic_order": "antiferromagnetic"}, "notes_on_the_results": {"notes": ["Another cut of this face gives 3.0 J/m².", "The remaining notes are on the crystal's structure and ground state.", "In its magnetic order, a distortion strains the crystal by up to 0.2%, which is averaged out in the structure that is given."]}, "run_times": {"this_property": ["The learned potential PET-OMat, first guess at the structure, which DFT may not use (14 atoms): 9 s on 4 vCPUs (AMD EPYC).", "The learned potential PET-OMat, screening and relaxations of candidate slabs, 4 runs: from 35 s (at most 168 atoms, 2 faces) to 1.8 min (at most 96 atoms, 11 faces) on 16 vCPUs, summing to 4.1 min.", "r²SCAN relaxation in a fixed cell, 4 runs (spin-polarised, cell with vacuum): from 37 s (28 atoms, 78 k-points, 4 steps) to 4.9 min (84 atoms, 30 k-points, 7 steps) on 16 vCPUs (AMD EPYC), summing to 11 min.", "r²SCAN single point, 8 runs (spin-polarised): from 31 s (28 atoms, 171 k-points, cell with vacuum) to 4.5 min (84 atoms, 63 k-points, cell with vacuum) on 16 vCPUs (AMD EPYC), summing to 18 min.", "Together these used 8.9 vCPU-hours.", "These runs were for 4 cuts of its faces together."]}}